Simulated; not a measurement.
{"formula": "Fe3CoSi4", "space_group": "R3", "property": "surface energy and work function", "of": {"face": "(1 0 -1 1)", "terminations": ["CoSi, with Si at 0.85 Å beneath it as cut", "FeSi, with Si at 0.86 Å beneath it as cut"]}, "method": {"name": "r²SCAN on a slab", "program": "dft", "known_error": "In our r²SCAN tests on four faces of Fe and Ni, work functions were 0.25 to 1.0 eV too low, and Fe's mean surface energy matched measurement; other magnets' are untested."}, "notes": ["The slab was started in the crystal's magnetic order, and no other was tried at the face.", "The surface stress is rough: in our test on one face of a metal, it went from 0.8 to 1.9 N/m with the mesh and the thickness.", "The moments are sizes, for each element's outermost atoms, however deep those lie. Each is within a sphere whose radius is about 0.4 of its atom's shortest bond, so a change in that bond at the face changes the value by that alone.", "The cut breaks 20.5 Fe–Si (2.27 to 2.46 Å), 15.4 Fe–Co (2.71 to 2.72 Å), 10.2 Co–Si (2.26 to 2.31 Å) and 5.1 Fe–Fe (2.72 Å) bonds per nm², for the two new faces together.", "The slab's two sides differ, so its energy and stress are their means, and any pair of numbers is in the order of the terminations.", "The slab is bare and stoichiometric. A learned potential (PET-OMat) chose its cut and starting positions, from which r²SCAN relaxed it, with its middle held. A reconstruction may have been missed, and no other thickness was tried.", "The remaining notes are on the crystal's structure and ground state.", "r²SCAN can give a metal moments that are too large, or that the real one lacks, and can choose the wrong order."], "structure": {"cell": {"a": 6.25, "c": 7.657}, "sites": [["Fe", "9b", 0.0186, 0.7603, 0], ["Co", "3a", 0, 0, 0.5208], ["Si", "3a", 0, 0, 0.2261], ["Si", "9b", 0.1032, 0.3931, 0.4307]], "relaxed_in": "r²SCAN", "starting_structure": "a calculated one from the Open Quantum Materials Database", "slab": {"atoms": 24, "thickness_A": 13.3, "surface_cell": {"a": 4.42, "b": 4.42, "gamma": 90.0}}}, "values": {"mean_surface_energy_J_per_m2": 2.13, "work_function_eV": [4.63, 4.42], "mean_tensile_surface_stress_averaged_over_directions_N_per_m": 2.1, "outer_atoms_move_out_from_slab_middle_A": [{"Co": -0.12, "Si": 0.02}, {"Si": 0.06, "Fe": -0.03}], "moment_within_spheres_of_topmost_atoms_μB": [{"Co": 0.86, "Fe": 1.74}, {"Co": 0.33, "Fe": 2.5}], "their_moment_within_spheres_in_the_crystal_μB": [{"Co": 0.32, "Fe": 1.14}, {"Co": 0.32, "Fe": 1.14}]}, "ground_state": {"method": "r²SCAN", "program": "dft", "energy_above_hull_meV_per_atom": 0, "magnetic_order": "ferromagnetic"}, "notes_on_the_results": {"notes": ["Another cut of this face gives 2.15 J/m², as the mean of its two sides."]}, "run_times": {"this_property": ["The learned potential PET-OMat, first guess at the structure, which DFT may not use (8 atoms): 11 s on 4 vCPUs (AMD EPYC).", "The learned potential PET-OMat, screening and relaxations of candidate slabs, 3 runs (at most 96 atoms): from 65 s (1 face) to 4.0 min (12 faces) on 16 vCPUs (AMD EPYC), summing to 6.4 min.", "r²SCAN relaxation in a fixed cell, 5 runs (spin-polarised, cell with vacuum): from 1.9 min (24 atoms, 81 k-points, 6 steps) to 7.1 min (32 atoms, 54 k-points, 14 steps) on 16 vCPUs (AMD EPYC), summing to 20 min.", "r²SCAN single point, 9 runs (spin-polarised): from 69 s (8 atoms, 2,457 k-points) to 6.5 min (64 atoms, 65 k-points, cell with vacuum) on 16 vCPUs (AMD EPYC), summing to 25 min.", "Together these used 14 vCPU-hours.", "These runs were for 5 cuts of its faces together."]}}